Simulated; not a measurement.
{"formula": "Ba8Pd3Au2", "space_group": "Cmmm", "property": "Bader charges", "method": {"name": "r²SCAN, with Bader's analysis of the density", "program": "our DFT code", "known_error": "In our tests on over 100 crystals, our DFT code's and VASP's mean charges of an element differed by 0.01 e in the median, and by about 0.3 e at most, in perchlorates, where our DFT code's match a calculation with all the electrons."}, "notes": ["Sites are numbered by element in the order of the structure's list, and are given only where an element's atoms differ by 0.05 e or more.", "A Bader charge is not an oxidation state: in a salt it's usually smaller, and in an alloy it also counts how the atoms share the space.", "Our own script averages the atoms' charges, and gives any maximum of the density on a bond between two like atoms of a non-metal or metalloid to those atoms.", "Electrons between the atoms, as in an electride, count as an atom's unless the density has a maximum there.", "The values leave out spin–orbit coupling."], "structure": {"cell": {"a": 11.084, "b": 15.725, "c": 5.535}, "sites": [["Ba", "4i", 0, 0.1222, 0], ["Ba", "4i", 0, 0.3816, 0], ["Ba", "8q", 0.2444, 0.3796, 0.5], ["Pd", "2c", 0.5, 0, 0.5], ["Pd", "4g", 0.2447, 0, 0], ["Au", "4j", 0, 0.2468, 0.5]], "relaxed_in": "r²SCAN", "starting_structure": "a calculated one from the Alexandria database"}, "values": {"mean_charges_e": {"Ba": 1.03, "Pd": -1.6, "Au": -1.74}, "charges_of_unlike_sites_e": {"Ba1": 1.0, "Ba2": 1.06, "Ba3": 1.04, "Pd1": -1.35, "Pd2": -1.73}, "mean_basin_volumes_Å3": {"Ba": 33.2, "Pd": 39.3, "Au": 49.3}}, "ground_state": {"method": "r²SCAN", "program": "our DFT code", "energy_above_hull_meV_per_atom": 34, "magnetic_order": "none"}, "run_times": {"this_property": ["Our DFT code, r²SCAN single point with Bader charges (13 atoms, 225 k-points): 27 s on 16 vCPUs (AMD EPYC)."]}}